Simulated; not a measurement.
{"formula": "CsMnScSe3", "space_group": "Cmcm", "property": "magnetic ground state among collinear orders", "method": {"name": "r²SCAN+rVV10", "program": "dft", "known_error": "On insulators without a U in our tests, it told rightly whether a magnet has a net moment or is an antiferromagnet in 124 of 135, missed measured ordered moments by 0.4 μB on average, and gave an order to 9 of 22 that really have none. Its competing phases and elements may have used any of our builds. Put on one zero, their energies agreed within 0.13 meV per atom in nine of ten, but about one magnetic run in fifty ended in another state."}, "notes": ["The moments are spins alone, and a site's is that within a sphere whose radius is about 0.4 of its atom's shortest bond.", "Without a U, the gap in r²SCAN+rVV10 of a compound with moments on an open d shell can be several times too narrow."], "caution": "Some of these results are doubtful; see the notes after them.", "structure": {"cell": {"a": 4.002, "b": 15.861, "c": 10.575}, "sites": [["Cs", "4c", 0, 0.2581, 0.25], ["Mn", "4c", 0, 0.5398, 0.25], ["Sc", "4a", 0, 0, 0], ["Se", "4c", 0, 0.9457, 0.25], ["Se", "8f", 0, 0.3855, 0.5465]], "relaxed_in": "r²SCAN+rVV10", "starting_structure": "a calculated one, made by putting other elements into a structure from the Materials Project or the Crystallography Open Database and relaxing it with the learned potential PET-OMat"}, "values": {"magnetic_order": "antiferromagnetic", "kind_of_order_is_decided_in_this_method": true, "net_moment_μB_per_formula_unit": 0.0, "site_moments_μB": {"Mn": [4.05, -4.05]}, "list_of_orders": [{"order": "the ground state's order (spins opposed in all of the Mn–Mn pairs at 4.04 Å, none at 5.45 Å and half at 8.17 Å)", "energy_meV_per_magnetic_atom": -94}, {"order": "spins opposed in all of the Mn–Mn pairs at 4.04 Å, half at 5.45 Å and half at 8.17 Å", "energy_meV_per_magnetic_atom": -79}, {"order": "spins opposed in all of the Mn–Mn pairs at 4.04 Å, all at 5.45 Å and half at 8.17 Å", "energy_meV_per_magnetic_atom": -65}, {"order": "spins opposed in none of the Mn–Mn pairs at 4.04 Å, all at 5.45 Å and none at 8.17 Å", "energy_meV_per_magnetic_atom": -55}, {"order": "parallel spins", "energy_meV_per_magnetic_atom": 0}]}, "ground_state": {"method": "r²SCAN+rVV10", "program": "dft", "energy_above_hull_meV_per_atom": 10}, "notes_on_the_results": {"notes": ["By their coarse meshes of k-points, the list's energies can be several meV off.", "Spins are opposed in all of the Mn–Mn pairs at 4.00 Å and in none at 5.44 Å. The spins form alternating (110) layers, 3.9 Å apart.", "This is the lowest state found from nine collinear starts. The list's distances and energies, per Mn, are from rougher runs with fewer k-points, on the structure relaxed from parallel spins. With the two compared states relaxed and with the full k-points, this state lies 99 meV per Mn below parallel spins. The list leaves out further states, from −55 up."]}}